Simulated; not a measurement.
{"formula": "RbNaHfCl6", "space_group": "P-31c", "property": "effective masses", "method": {"name": "r²SCAN+rVV10 without spin–orbit coupling or phonons, as the bare bands' conductivity masses, averaged over each edge's carriers at 300 K", "program": "The DFT code and BoltzTraP2 26.3.1"}, "notes": ["A carrier's mass is the harmonic mean over directions.", "The distance to the next band is the least at one k-point, among the states within 0.1 eV of the edge.", "A density-of-states mass gives the effective density of states at 300 K, and can lie under the conductivity mass where a band isn't parabolic.", "Coordinates of k are in the reciprocal axes of the conventional cell.", "The remaining notes are on the crystal's structure and ground state.", "The gap of a halide in r²SCAN+rVV10 is typically 25 to 35% too narrow, by our tests."], "caution": "Some of these results are doubtful; see the notes after them.", "values": {"electron_mass_mₑ": 14, "electron_masses_by_direction_mₑ": {"in the ab plane": 13, "along c": 17}, "electron_density_of_states_mass_mₑ": 12, "effective_density_of_conduction_states_at_300_K_per_cm3": 1.1e+21, "conduction_bottom_at": "Γ", "distance_to_the_next_conduction_band_eV": 0.0, "hole_mass_mₑ": 26, "hole_masses_by_direction_mₑ": {"in the ab plane": 26, "along c": 25}, "hole_density_of_states_mass_mₑ": 29, "effective_density_of_valence_states_at_300_K_per_cm3": 3.9e+21, "valence_top_at": "near k = (0.21, 0.21, 0.32)", "distance_to_the_next_valence_band_eV": 0.0}, "structure": {"cell": {"a": 6.89, "c": 13.55}, "sites": [["Rb", "2b", 0, 0, 0], ["Na", "2c", "1/3", "2/3", 0.25], ["Hf", "2d", "2/3", "1/3", 0.25], ["Cl", "12i", 0.033, 0.3882, 0.6444]], "relaxed_in": "r²SCAN+rVV10", "starting_structure": "a calculated one from the Alexandria database"}, "ground_state": {"method": "r²SCAN+rVV10", "program": "dft", "energy_above_hull_meV_per_atom": 38, "magnetic_order": "none"}, "notes_on_the_results": {"notes": ["The interpolation failed our checks on a uniform k-mesh of 108 points, so these masses are from one of 324, with any finer points near the band edges.", "A check of the slopes at some points suggests that the interpolation makes the holes about 8% too heavy."], "on_the_method": {"known_error": "We have no test on bands as narrow as its electrons' and holes', whose masses depend strongly on the functional, and whose real carriers often hop as small polarons."}}, "run_times": {"this_property": ["r²SCAN+rVV10 single point with band energies, 10 runs (18 atoms, 32 k-points): from 7 s (bands at 17 k-points) to 48 s (bands at 320 k-points) on 16 vCPUs, summing to 4.0 min.", "r²SCAN+rVV10 single point with band energies, 2 runs (18 atoms, 32 k-points, bands at 1 k-point): 14 to 17 s each on 4 vCPUs (Intel Xeon).", "BoltzTraP2, band interpolation and Boltzmann transport, 2 runs (18 atoms, 19 bands): 4 s (117 irreducible k-points) and 7 s (531 irreducible k-points) on 4 vCPUs (AMD EPYC).", "Together these used 68 vCPU-minutes."]}}